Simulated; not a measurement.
{"formula": "Ba4YSbO8", "space_group": "Cmmm", "property": "refractive index and optical absorption", "method": {"name": "r²SCAN by independent particles, moved to HSE06's gap, without excitons, local fields, phonons or spin–orbit coupling", "program": "dft", "known_error": "In our tests on 54 crystals with direct gaps over 1.2 eV, it missed the refractive index measured below the gap by 3% on average, while Abbe numbers were about a quarter too high, and absorption near the edge was often only half the measured."}, "notes": ["If p, d or f levels of Sb form a band edge, spin–orbit coupling mixes them, which can brighten a weak or forbidden transition, though not one that parity forbids, and can shrink the spread between polarisations.", "Coordinates of k are in the reciprocal axes of the conventional cell.", "The remaining notes are on the crystal's structure and ground state.", "The gap in r²SCAN is typically 20 to 30% too narrow, by our tests."], "structure": {"cell": {"a": 5.933, "b": 13.514, "c": 5.962}, "sites": [["Ba", "4i", 0, 0.3528, 0], ["Ba", "4j", 0, 0.1482, 0.5], ["Y", "2a", 0, 0, 0], ["Sb", "2c", 0.5, 0, 0.5], ["O", "4i", 0, 0.1661, 0], ["O", "4j", 0, 0.3495, 0.5], ["O", "8o", 0.2616, 0, 0.2672]], "relaxed_in": "r²SCAN", "starting_structure": "a guess, made by putting other elements into another crystal's structure, and relaxing or resizing it with learned potentials"}, "values": {"refractive_index_at_long_wavelengths": 1.91, "electronic_permittivity": 3.65, "refractive_index_at_589_nm": 1.94, "refractive_index_at_589_nm_by_polarisation": {"along a": 1.93, "along b": 1.97, "along c": 1.93}, "birefringence_at_long_wavelengths": 0.036, "birefringence_at_589_nm": 0.038, "abbe_number": 41, "onset_of_direct_absorption_at_1_per_μm_eV": 5.26, "onset_above_band_gap_eV": 0.57, "onset_of_direct_absorption_at_10_per_μm_eV": 6.11, "direct_absorption_at_589_nm_per_μm": 0, "efficiency_of_an_ideal_solar_cell_0.5_μm_thick_by_direct_absorption_percent": 0.0}, "ground_state": {"method": "r²SCAN", "program": "dft", "energy_above_hull_meV_per_atom": 0, "magnetic_order": "none"}, "notes_on_the_results": {"notes": ["Every transition is moved up by 1.06 eV, which makes the least direct gap 4.90 eV, as in HSE06. The band gap in HSE06 is 4.70 eV, and without phonons nothing is absorbed between the two.", "The transition across r²SCAN's least direct gap, at the zone-boundary point k = (0, 1, 0), is forbidden or nearly so: its Kane energy 2|p|²/m is under 0.01 eV. The first transition at that point whose mean Kane energy is 1 eV or more lies 1.07 eV higher.", "Direct absorption that is under 1 per μm, but can still matter in a thick piece, begins at the least direct gap of 4.90 eV.", "Some polarisation reaches 1 per μm at 5.22 eV, and at 5.41 eV all of them do, a spread of 0.19 eV. By axis, it is first reached at 5.22 eV along a, 5.41 eV along b and 5.22 eV along c.", "Up to 12 eV, the mean ε₂, smoothed, has peaks of 4.4 at 7.5 eV and 5.3 at 8.6 eV.", "The onsets share the error of HSE06's gap. In our tests on crystals other than halides to which it gave 4 to 6 eV, HSE06 missed 14 measured band gaps by 0.4 eV on average, nearly always too narrow, and 28 edges of absorption by as much, either way."]}, "run_times": {"this_property": ["HSE06 single point with band energies (14 atoms, 36 k-points, bands at 3 k-points): 19 s on 16 vCPUs (AMD EPYC).", "r²SCAN single point with independent-particle optics, 2 runs (14 atoms, 72 k-points): 19 s (1 k-point for the optics, 52 empty bands) and 12 min (74 empty bands) on 4 vCPUs (AMD EPYC).", "Together these used 53 vCPU-minutes."]}}